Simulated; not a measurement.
{"material": "amorphous Zn₅₂In₂₆Sn₁₅Si₇ oxide", "family": "amorphous oxide semiconductors", "design": {"base": "Zn", "second": "Si", "second_percent": 7, "third": "In", "third_percent": 26, "fourth": "Sn", "fourth_percent": 15}, "nominal_atomic_percent": {"In": 11.06, "O": 57.45, "Si": 2.98, "Sn": 6.38, "Zn": 22.13}, "method": "One cell of this glass, which learned potentials quenched from the melt and DFT then relaxed. One cell's values scatter about the glass's. Springs kept the hot anions from pairing. So fast a quench leaves more disorder than a real glass has, and the composition may really crystallise or unmix. VASP then calculated the cells in r²SCAN+rVV10 at one k-point, without spin. A cell counts as relaxed if no force is over 0.15 eV/Å. A learned potential proposes how the ions follow a strain or a field, and directions in which it slides are pinned. That can leave one cell's modulus a fifth too high. The moduli are Voigt's averages, an upper bound. Neighbours are counted within 1.32 times the cation's usual distance to its three nearest anions, and their means are over the cations. The mean bond length averages each kind of bond's median. The formation energy is from the elements' crystals and molecules, whose runs had their own cutoff and k-meshes, with no correction. The electrons' responses are plain r²SCAN's. ε∞ is from our DFT code, by perturbation theory on a 3×3×3 mesh, with the cells as VASP had relaxed them. The ions' part of κ is VASP's, with Born charges from a finite field at one k-point. The spectrum is VASP's, of independent electrons on a 3×3×3 mesh, with the empty bands raised by HSE06's shift. Tauc's line is fitted where α is 30,000 to 200,000 per cm, and no gap is given where it ends well below the cells' lowest transitions. The index is at 633 nm, from our DFT code's ε∞, with that spectrum's dispersion.", "check_against_measurements": {"summary": "Against measurements on dense films and bulk glasses of oxides and oxynitrides, this method's mean error, and its root-mean-square error in a change, were: density 1% low and 5% (45 cases); Young's modulus 18% low and 21% (29 cases); index 1% high and 3% (34 cases); dielectric constant κ 3% low and 37% (76 cases); Tauc gap 13% low and 23% (31 cases, and 1 with no value). Over amorphous materials of all sorts, they were 1% high and 2% for 50 bond lengths, and 1% high and 13% for 53 coordination numbers. No formation energy or thermal conductivity was compared. Those cases had ε∞ from VASP's finite field at one k-point, so the index and κ with our DFT code's ε∞ haven't been compared with measurements.", "properties": {"density": {"bar": "met", "least_change_taken_as_resolved": "12%"}, "Young's modulus": {"bar": "missed, with an error in a change of 21% (23% among films), against a bar of 11% and 64% for predicting no change", "least_change_taken_as_resolved": "26%"}, "refractive index": {"bar": "missed, with an error in a change of 4.1% among films, against a bar of 3.5% and 19% for predicting no change", "least_change_taken_as_resolved": "7%"}, "dielectric constant κ": {"bar": "missed, with an error in a change of 37% (45% among films), against a bar of 15% and 90% for predicting no change", "least_change_taken_as_resolved": "57%"}, "mean bond length": {"bar": "missed, with an error in a change of 2.7% among films, against a bar of 2% and 22% for predicting no change", "least_change_taken_as_resolved": "4%"}, "mean coordination number": {"bar": "missed, with an error in a change of 13% (15% among films), against a bar of 10% and 69% for predicting no change", "least_change_taken_as_resolved": "17%"}}}, "atoms_in_the_cell": {"In": 10, "O": 57, "Si": 3, "Sn": 7, "Zn": 22}, "density_g_per_cm3": 6.015, "youngs_modulus_gpa": 97.394, "mean_coordination": 4.881, "mean_bond_length_angstrom": 2.027, "formation_energy_ev_per_atom": -1.794, "static_dielectric_constant": 14.127, "refractive_index": 2.1, "bulk_modulus_gpa": 104.547, "shear_modulus_gpa": 36.213, "electronic_dielectric_constant": 4.178, "hse06_gap_between_levels_at_gamma_ev": 2.41, "failures": [], "structure_from_the_learned_potential": {"cubic_cell_side_angstrom": 10.705, "positions_angstrom": {"In": [[5.128, 10.301, 4.844], [7.469, 10.697, 7.208], [6.32, 6.826, 3.237], [2.021, 1.91, 9.03], [0.411, 5.53, 6.829], [2.063, 9.491, 3.348], [4.936, 2.477, 7.276], [9.924, 2.772, 8.393], [4.808, 10.554, 9.701], [3.726, 2.495, 3.442]], "O": [[3.117, 0.824, 10.448], [3.405, 0.483, 3.883], [0.693, 2.086, 4.689], [2.947, 1.475, 7.239], [5.56, 0.645, 6.599], [5.557, 9.96, 0.952], [0.62, 10.286, 7.192], [9.131, 9.965, 10.372], [3.801, 6.577, 9.512], [6.486, 9.657, 8.881], [7.686, 1.87, 0.75], [3.686, 9.264, 8.375], [9.263, 7.882, 5.158], [10.337, 2.367, 1.425], [5.279, 1.911, 9.356], [6.337, 3.623, 6.142], [3.965, 6.597, 6.048], [8.851, 10.704, 2.88], [0.154, 1.245, 9.49], [3.735, 3.386, 5.325], [1.199, 8.861, 9.958], [3.341, 9.139, 5.623], [8.651, 0.554, 5.471], [10.344, 4.695, 2.603], [3.178, 9.037, 1.595], [6.88, 6.995, 10.314], [6.252, 6.827, 7.708], [2.431, 7.409, 3.938], [10.098, 4.127, 10.104], [1.098, 6.132, 8.73], [7.985, 7.835, 2.459], [9.521, 3.709, 6.307], [0.311, 9.702, 4.511], [8.169, 1.703, 8.22], [4.928, 4.661, 0.225], [0.866, 10.569, 1.945], [1.678, 5.891, 1.149], [6.522, 8.998, 6.067], [2.36, 3.581, 10.254], [8.761, 8.822, 7.782], [4.391, 4.47, 7.899], [0.235, 7.857, 2.437], [5.028, 2.426, 1.853], [1.151, 3.523, 7.636], [7.542, 4.953, 2.016], [4.987, 5.12, 3.51], [9.076, 6.058, 7.415], [8.608, 2.549, 3.673], [2.091, 3.104, 2.337], [5.279, 8.82, 3.378], [0.856, 5.042, 4.894], [5.038, 7.23, 1.506], [7.232, 4.332, 8.987], [1.516, 7.468, 6.49], [6.833, 6.184, 5.16], [9.459, 7.213, 10.505], [6.543, 0.853, 3.74]], "Si": [[4.764, 8.803, 1.825], [2.821, 7.578, 5.491], [8.137, 1.001, 3.987]], "Sn": [[5.072, 5.026, 5.535], [0.844, 3.989, 0.936], [5.678, 5.626, 9.259], [9.488, 8.826, 3.345], [10.146, 3.688, 4.38], [7.789, 7.418, 6.462], [7.977, 8.528, 9.697]], "Zn": [[2.369, 7.764, 8.844], [3.596, 6.139, 0.76], [8.61, 3.374, 1.717], [2.616, 10.27, 7.05], [0.542, 7.569, 0.554], [10.583, 10.043, 9.027], [7.133, 2.503, 9.705], [1.975, 10.179, 0.454], [8.19, 6.417, 1.041], [10.623, 0.569, 5.635], [9.822, 5.825, 9.269], [2.692, 4.959, 8.819], [1.039, 6.176, 3.179], [7.83, 4.328, 7.094], [4.143, 2.788, 0.117], [0.938, 1.566, 2.692], [5.177, 8.425, 7.489], [2.018, 2.824, 6.027], [9.448, 0.787, 0.737], [6.305, 0.918, 1.75], [5.802, 4.231, 1.927], [10.684, 8.667, 6.256]]}}, "structure_relaxed_by_dft": {"cubic_cell_side_angstrom": 10.681, "positions_angstrom": {"In": [[5.114, 10.274, 4.829], [7.456, 10.668, 7.191], [6.31, 6.783, 3.216], [2.004, 1.907, 9.015], [0.41, 5.528, 6.812], [2.054, 9.476, 3.332], [4.918, 2.463, 7.255], [9.889, 2.778, 8.395], [4.795, 10.529, 9.672], [3.731, 2.507, 3.437]], "O": [[3.111, 0.83, 10.428], [3.392, 0.487, 3.86], [0.693, 2.093, 4.677], [2.938, 1.476, 7.229], [5.548, 0.636, 6.581], [5.554, 9.924, 0.934], [0.612, 10.28, 7.181], [9.09, 9.945, 10.369], [3.792, 6.564, 9.48], [6.473, 9.636, 8.853], [7.676, 1.867, 0.756], [3.673, 9.246, 8.36], [9.258, 7.831, 5.138], [10.328, 2.369, 1.444], [5.265, 1.904, 9.327], [6.325, 3.59, 6.115], [3.969, 6.588, 6.032], [8.829, 0.009, 2.865], [0.138, 1.246, 9.477], [3.726, 3.371, 5.325], [1.186, 8.843, 9.917], [3.345, 9.128, 5.617], [8.63, 0.537, 5.458], [10.299, 4.71, 2.596], [3.167, 9.017, 1.58], [6.866, 6.967, 10.298], [6.244, 6.819, 7.692], [2.431, 7.405, 3.925], [10.058, 4.119, 10.103], [1.083, 6.12, 8.712], [7.963, 7.826, 2.454], [9.512, 3.689, 6.29], [0.309, 9.687, 4.505], [8.146, 1.708, 8.185], [4.92, 4.642, 0.216], [0.851, 10.548, 1.926], [1.672, 5.884, 1.153], [6.522, 8.971, 6.039], [2.349, 3.575, 10.238], [8.76, 8.797, 7.769], [4.383, 4.461, 7.864], [0.24, 7.852, 2.432], [5.012, 2.401, 1.84], [1.147, 3.526, 7.635], [7.519, 4.955, 2.039], [4.96, 5.081, 3.5], [9.056, 6.035, 7.388], [8.583, 2.554, 3.674], [2.092, 3.124, 2.348], [5.266, 8.793, 3.368], [0.882, 5.031, 4.887], [5.023, 7.199, 1.497], [7.221, 4.316, 8.96], [1.522, 7.457, 6.483], [6.821, 6.152, 5.143], [9.441, 7.202, 10.488], [6.519, 0.855, 3.732]], "Si": [[4.753, 8.773, 1.813], [2.824, 7.569, 5.478], [8.115, 1.007, 3.98]], "Sn": [[5.063, 5.003, 5.527], [0.841, 3.985, 0.942], [5.666, 5.614, 9.232], [9.464, 8.808, 3.342], [10.127, 3.695, 4.363], [7.777, 7.392, 6.441], [7.952, 8.507, 9.682]], "Zn": [[2.356, 7.745, 8.804], [3.582, 6.113, 0.75], [8.593, 3.374, 1.708], [2.602, 10.255, 7.038], [0.552, 7.554, 0.549], [10.532, 10.022, 9.008], [7.117, 2.493, 9.692], [1.961, 10.155, 0.433], [8.192, 6.397, 1.045], [10.599, 0.585, 5.628], [9.784, 5.812, 9.249], [2.677, 4.945, 8.794], [1.042, 6.172, 3.175], [7.814, 4.292, 7.064], [4.125, 2.769, 0.116], [0.959, 1.56, 2.698], [5.157, 8.407, 7.458], [2.005, 2.829, 6.018], [9.451, 0.766, 0.782], [6.296, 0.899, 1.739], [5.794, 4.198, 1.909], [10.657, 8.653, 6.247]]}}, "run_times": ["r²SCAN response to a field in our DFT code, 4 runs (99 to 103 atoms): 28 to 44 s each on one H100."]}